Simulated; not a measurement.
{"formula": "SrPt2Ga2", "space_group": "I4/mmm", "property": "plasma frequency and Fermi velocity", "method": {"name": "r²SCAN", "program": "The DFT code and BoltzTraP2 26.3.1", "known_error": "In our tests on 28 metals, its plasma frequencies missed the measured ones by 13% in the median and were mostly too high, most of all in the magnets Fe and FeSn, at 1.7 and 2.6 times the measured."}, "notes": ["BoltzTraP2 interpolated the bands from 444 irreducible k-points. The sums over the Fermi surface are at 300 K, without spin–orbit coupling. The plasma frequency is Drude's, unscreened. All electrons are taken to have one mean free path λ, which isn't calculated. Correlations that make electrons heavier are left out."], "caution": "The crystal's structure or ground state is in some doubt; see the notes after the results.", "structure": {"cell": {"a": 4.302, "c": 10.844}, "sites": [["Sr", "2a", 0, 0, 0], ["Pt", "4e", 0, 0, 0.3739], ["Ga", "4d", 0, 0.5, 0.25]], "relaxed_in": "r²SCAN", "starting_structure": "a calculated one from the Alexandria database"}, "values": {"plasma_frequency_eV": 5.99, "rms_fermi_velocity_1e5_m_per_s": 7.68, "resistivity_times_mean_free_path_1e-16_ohm_m2": 11.0, "lowest_plasma_frequency_eV": 4.58, "highest_plasma_frequency_eV": 6.59, "resistivity_times_mean_free_path_along_best_axis_1e-16_ohm_m2": 8.97, "resistivity_times_mean_free_path_along_worst_axis_1e-16_ohm_m2": 19.7}, "ground_state": {"method": "r²SCAN", "program": "dft", "energy_above_hull_meV_per_atom": 35, "magnetic_order": "none"}, "notes_on_the_results": {"notes": ["The plasma frequency is 6.59 eV in the ab plane and 4.58 along c, with a root mean square of 5.99. On their own k-mesh, these sums have 0.47 states per eV and atom at the Fermi level.", "The resistivity times λ is 8.97 × 10⁻¹⁶ Ω m² in the ab plane and 19.7 along c, with a harmonic mean of 11.0.", "The remaining notes are on the crystal's structure and ground state.", "The crystal lies 35 meV per atom above another structure of this formula, one from Alexandria in space group P4/nmm."]}, "run_times": {"this_property": ["r²SCAN single point with band energies, 4 runs (5 atoms, 512 k-points): from 12 s (bands at 89 k-points) to 21 s (bands at 320 k-points) on 4 vCPUs (AMD EPYC), summing to 68 s.", "r²SCAN single point with band energies (5 atoms, 512 k-points, bands at 444 k-points): 8 s on 16 vCPUs (AMD EPYC).", "BoltzTraP2, band interpolation and Boltzmann transport, 3 runs (5 atoms, 5 bands): from 10 s (180 irreducible k-points) to 13 s (444 irreducible k-points) on 4 vCPUs (Intel Xeon), summing to 35 s.", "Together these used 9.0 vCPU-minutes."]}}